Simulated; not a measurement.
{"formula": "K2CN2", "space_group": "C2/m", "property": "band gap", "method": {"name": "HSE06, without phonons or spin–orbit coupling, but for the values that name the coupling", "program": "dft"}, "caution": "The crystal's structure or ground state is in some doubt; see the notes after the results.", "structure": {"cell": {"a": 5.784, "b": 5.686, "c": 5.74, "beta": 108.41}, "sites": [["K", "4i", 0.3239, 0, 0.7127], ["C", "2a", 0, 0, 0], ["N", "4i", 0.1606, 0, 0.2021]], "relaxed_in": "r²SCAN", "starting_structure": "a calculated one from the Materials Project"}, "values": {"band_gap_eV": 4.61, "gap_type": "direct", "valence_top_at": "Γ", "conduction_bottom_at": "Γ", "least_direct_gap_eV": 4.61, "band_gap_with_spin_orbit_eV": 4.61}, "ground_state": {"method": "r²SCAN", "program": "dft", "energy_above_hull_meV_per_atom": 0, "band_gap_eV": 3.87, "magnetic_order": "none"}, "notes_on_the_results": {"notes": ["Spin–orbit coupling doesn't change the gap in r²SCAN on this structure, and so is taken not to change HSE06's.", "The remaining notes are on the crystal's structure and ground state.", "Learned potentials relaxed some other structures of this formula and put them higher, and DFT didn't calculate them, so one may still be lower."], "on_the_method": {"known_error": "In our tests on crystals other than halides to which it gave 4 to 6 eV, HSE06 missed 14 measured band gaps by 0.4 eV on average, nearly always too narrow, and 28 edges of absorption by as much, either way."}}, "run_times": {"this_property": ["HSE06 single point with band energies (5 atoms, 75 k-points, bands at 5 k-points): 8 s on 16 vCPUs (AMD EPYC).", "r²SCAN+SOC single point with band energies (5 atoms, 96 k-points, with a search for the band edges over many further k-points): 7 s on 16 vCPUs (Intel Xeon).", "Together these used 4.0 vCPU-minutes.", "Of these, the runs added for a study of the band edges with spin–orbit coupling (methods run: r²SCAN+SOC) used 1.9 vCPU-minutes.", "A calculation may also rest on runs that weren't added for it."]}}